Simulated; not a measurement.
{"molecule": "Mo(EtCp)(NO)", "what": "How (ethylcyclopentadienyl)(nitrosyl)molybdenum ionises, takes up an electron and breaks into ions, in the gas", "formula": "C7H9MoNO", "ligands": {"EtCp": "ethylcyclopentadienyl", "NO": "nitrosyl"}, "about": "Each species is calculated as one molecule in vacuum, in its lowest form found. Molecules are chosen to fill series, and some have never been made.", "series": ["The ions of Mo(NO)X, in the gas", "The ions of Mo(EtCp)(CO)ₙ(NO), in the gas", "Ions by the loss of X from Mo(NO)X, in the gas", "Ions by the loss of EtCp from Mo(EtCp)(CO)ₙ(NO), in the gas", "Ions by the loss of NO from Mo(NO)X, in the gas", "Ions by the loss of NO from Mo(EtCp)(CO)ₙ(NO), in the gas"], "method": {"program": "PySCF 2.15.1, with density fitting. Our own code converges most of its orbitals, by direct minimisation, moves the atoms, and does some of its sums in a faster order.", "structures": "Relaxed in ωB97X-D3(BJ) and def2-TZVP (def2-SVP on C and H past 12 atoms), with core potentials beyond Kr, and with diffuse s and p functions for an anion. Differences of its forces gave the harmonic vibrations. Hirshfeld's charges and spins rest on spherical, spin-restricted Hartree–Fock atoms in their ground configurations, with fractional fillings.", "search": "A neutral's shapes, conformers and spins were searched with the learned potential OrbMol-v2, and then with DFT. Each ion was relaxed in its likely spins, first in def2-SVP, from the neutral's structure, from forms that the potential proposed and, with up to 8 atoms, from stretched and bent ones. It's the lowest form that any start reached, even if its bonds changed. Other isomers weren't searched for, and may lie lower.", "energies": "Differences of single points on those structures, with all electrons and scalar relativity (X2C), in x2c-TZVPPall with diffuse s, p and d functions (on H, x2c-TZVPall with a diffuse s). Each electronic state is the lowest found in ωB97X-D3(BJ), and the other methods start from it. Open shells are unrestricted, and so is a singlet where that was found to lower it. The main method is ωB97M-V, whose VV10 term is added after convergence, and B2GP-PLYP is a double hybrid. Each species has the spin that is lowest in ωB97M-V, unless all three other functionals put another lower. PBE0, and r²SCAN more so, tend to spread a hole or an extra electron too widely, which makes such ions too stable. An anion counts only if it holds its electron, in ωB97M-V and at its own structure, since the energy of one that doesn't depends on the basis.", "shared_terms": "Every method's value includes the same spin–orbit shift, from two-component X2C with Boettger's screening, in a split-valence basis, with 30% exact and 70% non-collinear Slater exchange, whose spin part is scaled where a transition metal's spin would otherwise change. In tests that scaling itself lowered a state by up to 0.14 eV (2% of an ionisation energy), and which states had it isn't recorded. The shift can also miss much of a degenerate level's lowering, which matters most in small radicals of heavy metals. Adiabatic values and thresholds are for 0 K, with the same unscaled zero-point energies. Vertical ones have none. An affinity is positive where the anion lies below the neutral.", "neutrals_whose_search_was_refined_in_PBE0-D3(BJ)_in_dft": ["EtCp", "NO"]}, "checks_against_measurements": ["On 24 measured vertical ionisation energies of transition metals' compounds (d⁰ and d¹⁰ halides and oxides, metallocenes and two carbonyls), ωB97M-V is off by a mean of 0.22 eV (2.3%), which passes the limit of 5% that was set beforehand, as do its trends. It had no case like this one, so this counts as unchecked.", "On 23 measured adiabatic ionisation energies of transition metals' compounds (small oxides, carbonyls, Cp compounds and three monofluorides), ωB97M-V is off by a mean of 0.22 eV (2.9%), which passes the limit of 5% that was set beforehand, as do its trends. It had no case like this one, so this counts as unchecked.", "On 36 measured adiabatic electron affinities of transition metals' compounds (mostly oxides and carbonyls, with only two halides), ωB97M-V is off by a mean of 0.20 eV (9.8%), which passes the limit of 12% that was set beforehand, as do its trends. It had no case like this one, so this counts as unchecked.", "On 14 measured vertical detachment energies (two thirds of them of metal halides' closed-shell anions), ωB97M-V is off by a mean of 0.13 eV (2.7%), but that is too few to judge. It gave no value for 1 more. Its mean signed error is -2.0%, and its largest is 0.22 eV. Its differences between related molecules are 17% off, and 5 of the 5 that are clearly not zero have the right sign. The other methods' mean errors are PBE0-D3(BJ) 11.1% on 14, r²SCAN-D4 15.0% on 14, B2GP-PLYP-D3(BJ) 5.4% on 14, CCSD(T) 1.2% on 14.", "On 16 measured thresholds of dissociative ionisation (of halomethanes, three hydrides and three carbonyls), ωB97M-V is off by a mean of 0.25 eV (2.1%), which passes the limit of 3% that was set beforehand, as do its trends. It had no case like this one, so this counts as unchecked.", "Vertical affinities and the other thresholds have no check of their own."], "check_of_the_search": "120 of these molecules, of up to 25 atoms, were drawn at random and calculated again from other starts, with twice the search. Of 63 main-group ones, 59 kept their ionisation energies and adiabatic affinity within 0.05 eV (about 0.5% of an ionisation energy), and in 1 a value changed by over 0.2 eV or only one search found the ion. Of 57 with a transition metal, 54 kept their ionisation energies and adiabatic affinity within 0.05 eV (about 0.5% of an ionisation energy), and in none a value changed by over 0.2 eV or only one search found the ion.", "check_in_a_second_code": "Psi4 1.11 repeated ωB97M-V's single points for 56 small molecules drawn at random, from its own first guess and with no search for the electronic state. Of 99 adiabatic ionisation energies and affinities, 88 agree within 0.02 eV (about 0.2% of an ionisation energy, or 1% of an affinity), and 9 differ by over 0.1 eV. In 8 of those Psi4's total energies are the higher, as they would be if it stopped in a higher state. The median difference is 0.3 meV. ", "doubts": ["Some of these results are doubtful; see the notes after them."], "ionisation": {"vertical_ionisation_energy": {"eV": {"ωB97M-V": 6.45, "PBE0-D3(BJ)": 6.44, "r²SCAN-D4": 6.42, "B2GP-PLYP-D3(BJ)": 6.41}, "agreement": "They agree on its sign, and span 0.04 eV (1% of ωB97M-V's).", "of_which_eV": {"spin–orbit": 0.0}}, "adiabatic_ionisation_energy": {"eV": {"ωB97M-V": 6.19, "PBE0-D3(BJ)": 6.17, "r²SCAN-D4": 6.14, "B2GP-PLYP-D3(BJ)": 6.15}, "agreement": "They agree on its sign, and span 0.05 eV (1% of ωB97M-V's).", "of_which_eV": {"zero-point": 0.04, "spin–orbit": 0.0}}, "the_ion's_relaxation_from_the_neutral's_structure_in_ωB97M-V_eV": -0.3, "the_orbital_that_is_emptied_in_ωB97M-V": {"percent_on": {"Mo 4d": 41, "C 2p": 24, "O 2p": 17, "N 2p": 13, "beyond the free atoms' filled and partly filled shells": 5}, "rms_radius_Å": 2.0, "without_that_electron_it_is_a": "doublet"}}, "attachment": {"vertical_electron_affinity": {"eV": {"ωB97M-V": 1.02, "PBE0-D3(BJ)": 1.04, "r²SCAN-D4": 1.1, "B2GP-PLYP-D3(BJ)": 1.1}, "agreement": "They agree on its sign, and span 0.08 eV (8% of ωB97M-V's).", "of_which_eV": {"spin–orbit": 0.0}}, "adiabatic_electron_affinity": {"eV": {"ωB97M-V": 1.29, "PBE0-D3(BJ)": 1.24, "r²SCAN-D4": 1.31, "B2GP-PLYP-D3(BJ)": 1.4}, "agreement": "They agree on its sign, and span 0.16 eV (12% of ωB97M-V's).", "of_which_eV": {"zero-point": 0.06, "spin–orbit": 0.0}}, "anion's_vertical_detachment_energy": {"eV": {"ωB97M-V": 1.48, "PBE0-D3(BJ)": 1.49, "r²SCAN-D4": 1.57, "B2GP-PLYP-D3(BJ)": 1.58}, "agreement": "They agree on its sign, and span 0.10 eV (7% of ωB97M-V's).", "of_which_eV": {"spin–orbit": 0.0}}, "the_ion's_relaxation_from_the_neutral's_structure_in_ωB97M-V_eV": -0.22, "the_extra_electron's_orbital_in_the_relaxed_anion_in_ωB97M-V": {"percent_on": {"Mo 5s": 36, "Mo 4d": 29, "C 2p": 10, "O 2p": 10, "N 2p": 8, "beyond the free atoms' filled and partly filled shells": 6}, "rms_radius_Å": 2.1, "without_that_electron_it_is_a": "triplet"}}, "breaking": {"a_threshold_is": "The least energy that an electron has to bring, for two parts at rest in their lowest forms. An ion can appear later than that, since no barrier or rate of breaking is calculated, and attachment happens only at the molecule's resonances, which aren't calculated either. A negative threshold means that the step gives out energy. To break a bond into neutrals or an ion pair, an electron usually has to excite the molecule first, which can take several eV more than the energy given. Only the breaks that are listed were calculated, and another, such as one within a ligand or the loss of H2 or HX, may need less.", "breaks": [{"parts": [{"species": "Mo(NO)", "name": "nitrosylmolybdenum", "spins": {"Mo(NO)": "quartet"}, "notes": ["Its ions weren't calculated here."]}, {"species": "EtCp", "name": "ethylcyclopentadienyl radical", "spins": {"EtCp": "doublet", "EtCp⁺": "triplet", "EtCp⁻": "singlet"}, "in_ωB97M-V_eV": {"adiabatic ionisation energy": 7.92, "adiabatic electron affinity": 1.67}}], "thresholds": [{"bond dissociation energy at 0 K": "Mo(EtCp)(NO) → Mo(NO) + EtCp", "eV": {"ωB97M-V": 3.64, "PBE0-D3(BJ)": 3.51, "r²SCAN-D4": 3.39, "B2GP-PLYP-D3(BJ)": 3.86}, "agreement": "They agree on its sign, and span 0.47 eV (13% of ωB97M-V's).", "of_which_eV": {"zero-point": -0.15, "spin–orbit": 0.01}}, {"dissociative ionisation": "e⁻ + Mo(EtCp)(NO) → Mo(NO) + EtCp⁺ + 2 e⁻", "eV": {"ωB97M-V": 11.57, "PBE0-D3(BJ)": 11.32, "r²SCAN-D4": 11.15, "B2GP-PLYP-D3(BJ)": 11.66}, "agreement": "They agree on its sign, and span 0.51 eV (4% of ωB97M-V's).", "of_which_eV": {"zero-point": -0.12, "spin–orbit": 0.01}, "dissociation_energy_of_Mo(EtCp)(NO)⁺_into_these_in_ωB97M-V_eV": 5.37}, {"dissociative attachment": "e⁻ + Mo(EtCp)(NO) → Mo(NO) + EtCp⁻", "eV": {"ωB97M-V": 1.98, "PBE0-D3(BJ)": 1.9, "r²SCAN-D4": 1.82, "B2GP-PLYP-D3(BJ)": 2.13}, "agreement": "They agree on its sign, and span 0.31 eV (16% of ωB97M-V's).", "of_which_eV": {"zero-point": -0.17, "spin–orbit": 0.01}, "dissociation_energy_of_Mo(EtCp)(NO)⁻_into_these_in_ωB97M-V_eV": 3.27}]}, {"parts": [{"species": "Mo(EtCp)", "name": "(ethylcyclopentadienyl)molybdenum", "spins": {"Mo(EtCp)": "sextet", "Mo(EtCp)⁺": "triplet", "Mo(EtCp)⁻": "septet"}, "in_ωB97M-V_eV": {"adiabatic ionisation energy, to Mo(EtCp)⁺ (rearranged)": 5.49, "adiabatic electron affinity": 0.96}, "notes": ["Mo(EtCp)⁺ has 1 new Mo–C contact at a bonding distance (2.55 Å)."]}, {"species": "NO", "name": "nitric oxide", "spins": {"NO": "doublet", "NO⁺": "singlet", "NO⁻": "triplet"}, "in_ωB97M-V_eV": {"adiabatic ionisation energy": 9.35, "adiabatic electron affinity": 0.11}}], "thresholds": [{"bond dissociation energy at 0 K": "Mo(EtCp)(NO) → Mo(EtCp) + NO", "eV": {"ωB97M-V": 3.25, "PBE0-D3(BJ)": 3.6, "r²SCAN-D4": 3.85, "B2GP-PLYP-D3(BJ)": 3.38}, "agreement": "They agree on its sign, and span 0.60 eV (18% of ωB97M-V's).", "of_which_eV": {"zero-point": -0.13, "spin–orbit": -0.01}}, {"dissociative ionisation": "e⁻ + Mo(EtCp)(NO) → Mo(EtCp)⁺ (rearranged) + NO + 2 e⁻", "eV": {"ωB97M-V": 8.74, "PBE0-D3(BJ)": 9.15, "r²SCAN-D4": 9.53, "B2GP-PLYP-D3(BJ)": 8.74}, "agreement": "They agree on its sign, and span 0.79 eV (9% of ωB97M-V's).", "of_which_eV": {"zero-point": -0.1, "spin–orbit": -0.01}, "dissociation_energy_of_Mo(EtCp)(NO)⁺_into_these_in_ωB97M-V_eV": 2.55}, {"dissociative ionisation": "e⁻ + Mo(EtCp)(NO) → Mo(EtCp) + NO⁺ + 2 e⁻", "eV": {"ωB97M-V": 12.6, "PBE0-D3(BJ)": 13.17, "r²SCAN-D4": 13.44, "B2GP-PLYP-D3(BJ)": 12.71}, "agreement": "They agree on its sign, and span 0.84 eV (7% of ωB97M-V's).", "of_which_eV": {"zero-point": -0.1, "spin–orbit": 0.0}, "dissociation_energy_of_Mo(EtCp)(NO)⁺_into_these_in_ωB97M-V_eV": 6.41}, {"dissociative attachment": "e⁻ + Mo(EtCp)(NO) → Mo(EtCp)⁻ + NO", "eV": {"ωB97M-V": 2.29, "PBE0-D3(BJ)": 2.64, "r²SCAN-D4": 2.8, "B2GP-PLYP-D3(BJ)": 2.43}, "agreement": "They agree on its sign, and span 0.51 eV (22% of ωB97M-V's).", "of_which_eV": {"zero-point": -0.16, "spin–orbit": 0.0}, "dissociation_energy_of_Mo(EtCp)(NO)⁻_into_these_in_ωB97M-V_eV": 3.58}, {"dissociative attachment": "e⁻ + Mo(EtCp)(NO) → Mo(EtCp) + NO⁻", "eV": {"ωB97M-V": 3.14, "PBE0-D3(BJ)": 3.4, "r²SCAN-D4": 3.56, "B2GP-PLYP-D3(BJ)": 3.32}, "agreement": "They agree on its sign, and span 0.42 eV (13% of ωB97M-V's).", "of_which_eV": {"zero-point": -0.16, "spin–orbit": 0.0}, "dissociation_energy_of_Mo(EtCp)(NO)⁻_into_these_in_ωB97M-V_eV": 4.43}, {"ion pair": "e⁻ + Mo(EtCp)(NO) → Mo(EtCp)⁺ (rearranged) + NO⁻ + e⁻", "eV": {"ωB97M-V": 8.63, "PBE0-D3(BJ)": 8.95, "r²SCAN-D4": 9.24, "B2GP-PLYP-D3(BJ)": 8.68}, "agreement": "They agree on its sign, and span 0.61 eV (7% of ωB97M-V's).", "of_which_eV": {"zero-point": -0.14, "spin–orbit": 0.0}}]}], "notes": ["Some or all of the channels that give an ion of Mo(NO) are missing here, and they may need much less than those given."]}, "structures": [{"species": "Mo(EtCp)(NO)", "spin": "triplet", "⟨S²⟩_in_ωB97M-V": 2.16, "spins_relaxed": ["singlet", "triplet", "quintet"], "electronic_energies_of_other_low_spins_over_this_one_eV": {"singlet": {"ωB97M-V": 0.12, "PBE0-D3(BJ)": 0.16, "r²SCAN-D4": 0.09, "B2GP-PLYP-D3(BJ)": -0.86}, "quintet": {"ωB97M-V": 0.37, "PBE0-D3(BJ)": 0.39, "r²SCAN-D4": 0.48, "B2GP-PLYP-D3(BJ)": 0.28}}, "starts_relaxed": {"by the learned potential": 102, "by DFT": 8}, "in_ωB97X-D3(BJ)": {"parts": [{"part": "Mo", "count": 1, "Hirshfeld_charge_e": 0.45, "Hirshfeld_spin": 2.08}, {"part": "EtCp", "count": 1, "distances_Å": {"Mo–C": [2.279, 2.281, 2.364, 2.383, 2.404]}, "Hirshfeld_charge_e": -0.07, "Hirshfeld_spin": 0.24}, {"part": "NO", "count": 1, "distances_Å": {"Mo–N": 1.771}, "Hirshfeld_charge_e": -0.38, "Hirshfeld_spin": -0.32}], "angles_degrees": {"EtCp–Mo–N": [131]}, "zero_point_energy_eV": 4.059, "atoms_Å": "Mo 0.000 0.000 0.000; C -1.819 -1.312 0.745; C -0.652 -2.113 0.549; C -0.488 -3.280 -0.391; C -1.168 -3.100 -1.747; C 0.323 -1.677 1.513; C -0.243 -0.623 2.288; C -1.555 -0.384 1.792; H -2.750 -1.392 0.184; H -0.882 -4.182 0.109; H 0.590 -3.453 -0.538; H -1.028 -3.994 -2.374; H -2.253 -2.940 -1.638; H -0.745 -2.236 -2.282; H 1.312 -2.116 1.643; H 0.243 -0.093 3.106; H -2.253 0.366 2.169; N 1.073 -0.317 -1.372; O 1.773 -0.634 -2.282"}}, {"species": "Mo(EtCp)(NO)⁺", "spin": "doublet", "⟨S²⟩_in_ωB97M-V": 0.98, "spins_relaxed": ["doublet", "quartet", "sextet"], "starts_relaxed": {"by the learned potential": 72, "by DFT": 7}, "in_ωB97X-D3(BJ)": {"parts": [{"part": "Mo", "count": 1, "Hirshfeld_charge_e": 0.66, "Hirshfeld_spin": 1.39}, {"part": "EtCp", "count": 1, "distances_Å": {"Mo–C": [2.213, 2.254, 2.261, 2.308, 2.322]}, "Hirshfeld_charge_e": 0.45, "Hirshfeld_spin": 0.15}, {"part": "NO", "count": 1, "distances_Å": {"Mo–N": 1.802}, "Hirshfeld_charge_e": -0.1, "Hirshfeld_spin": -0.55}], "angles_degrees": {"EtCp–Mo–N": [122]}, "zero_point_energy_eV": 4.104, "atoms_Å": "Mo 0.000 0.000 0.000; C -1.322 1.784 -0.679; C -0.557 1.281 -1.769; C 0.712 1.904 -2.304; C 1.840 1.603 -1.300; C -0.952 -0.080 -1.996; C -1.966 -0.411 -1.037; C -2.177 0.733 -0.221; H -1.251 2.786 -0.253; H 0.953 1.479 -3.289; H 0.593 2.989 -2.430; H 2.833 1.887 -1.676; H 1.704 2.151 -0.348; H 1.961 0.501 -1.113; H -0.570 -0.736 -2.779; H -2.489 -1.364 -0.959; H -2.878 0.796 0.613; N 0.404 -1.754 0.079; O 0.477 -2.900 -0.049"}}, {"species": "Mo(EtCp)(NO)⁻", "spin": "quartet", "⟨S²⟩_in_ωB97M-V": 3.85, "spins_relaxed": ["doublet", "quartet", "sextet"], "electronic_energies_of_other_low_spins_over_this_one_eV": {"doublet": {"ωB97M-V": 0.41, "PBE0-D3(BJ)": 0.41, "r²SCAN-D4": 0.32, "B2GP-PLYP-D3(BJ)": 0.27, "note": "This is a mixture of spins (⟨S²⟩ is 1.17 in ωB97M-V), so the pure doublet's gap may differ much."}}, "starts_relaxed": {"by the learned potential": 52, "by DFT": 7}, "in_ωB97X-D3(BJ)": {"parts": [{"part": "Mo", "count": 1, "Hirshfeld_charge_e": 0.13, "Hirshfeld_spin": 2.85}, {"part": "EtCp", "count": 1, "distances_Å": {"Mo–C": [2.42, 2.432, 2.445, 2.469, 2.474]}, "Hirshfeld_charge_e": -0.49, "Hirshfeld_spin": 0.35}, {"part": "NO", "count": 1, "distances_Å": {"Mo–N": 1.749}, "Hirshfeld_charge_e": -0.64, "Hirshfeld_spin": -0.19}], "angles_degrees": {"EtCp–Mo–N": [145]}, "zero_point_energy_eV": 4.004, "atoms_Å": "Mo 0.000 0.000 0.000; C -1.951 -1.256 0.729; C -0.854 -2.167 0.655; C -0.724 -3.356 -0.265; C -1.137 -3.079 -1.713; C 0.077 -1.788 1.665; C -0.432 -0.646 2.349; C -1.690 -0.320 1.772; H -2.840 -1.276 0.098; H -1.327 -4.194 0.138; H 0.325 -3.694 -0.244; H -1.030 -3.985 -2.335; H -2.190 -2.758 -1.771; H -0.521 -2.274 -2.143; H 1.024 -2.291 1.868; H 0.055 -0.117 3.169; H -2.338 0.504 2.069; N 0.583 0.103 -1.645; O 0.958 0.080 -2.817"}}], "notes_on_the_results": {"doubts": ["The methods disagree on the spin of Mo(EtCp)(NO): the singlet is lower in B2GP-PLYP-D3(BJ), by up to 0.86 eV. The relaxed Mo(EtCp)(NO) is taken as the triplet in every method.", "In the reference determinant of B2GP-PLYP-D3(BJ), Mo(EtCp)(NO) is a mixture of spins (⟨S²⟩ is 2.83, against 2.00 for a pure triplet), which makes B2GP-PLYP-D3(BJ) less sure.", "In ωB97M-V, Mo(EtCp)(NO)⁺ is a mixture of spins (⟨S²⟩ is 0.98, against 0.75 for a pure doublet), and no energy is corrected for that.", "In the reference determinant of B2GP-PLYP-D3(BJ), Mo(EtCp)(NO)⁻ is a mixture of spins (⟨S²⟩ is 4.36, against 3.75 for a pure quartet), which makes B2GP-PLYP-D3(BJ) less sure.", "In ωB97M-V, Mo(NO) is a mixture of spins (⟨S²⟩ is 4.32, against 3.75 for a pure quartet), and no energy is corrected for that.", "The methods disagree on the spin of EtCp⁺: the singlet is lower in ωB97M-V, by up to 0.08 eV. The relaxed EtCp⁺ is taken as the triplet in every method.", "In ωB97M-V, Mo(EtCp)(NO)⁺ at the neutral's structure is a mixture of spins (⟨S²⟩ is 1.38, against 0.75 for a pure doublet), and no energy is corrected for that.", "In the reference determinant of B2GP-PLYP-D3(BJ), Mo(EtCp)(NO)⁻ at the neutral's structure is a mixture of spins (⟨S²⟩ is 4.42, against 3.75 for a pure quartet), which makes B2GP-PLYP-D3(BJ) less sure.", "In ωB97M-V, Mo(EtCp)(NO) at the anion's structure is a mixture of spins (⟨S²⟩ is 2.34, against 2.00 for a pure triplet), and no energy is corrected for that."]}, "run_times": ["search over shapes, conformers and spins, with the learned potential OrbMol-v2, 3 runs (3 to 19 atoms): 13 to 181 s each on 4 vCPUs (AMD EPYC).", "ωB97X-D3(BJ) relaxations of a neutral species, with its vibrations, and its single points in four functionals and with spin–orbit coupling, and its ions at that structure, its Hartree–Fock orbitals and its dipole in small fields, in PySCF (19 atoms): 3,500 s on 16 vCPUs (AMD EPYC).", "search over the ions' shapes, conformers and spins, with the learned potential OrbMol-v2, 3 runs (16 to 19 atoms): 93 to 277 s each on 4 vCPUs (AMD EPYC, Intel Xeon).", "ωB97X-D3(BJ) relaxations of a cation, with its vibrations, and its single points in four functionals and with spin–orbit coupling, in PySCF (19 atoms): 2,226 s on 16 vCPUs (AMD EPYC).", "ωB97X-D3(BJ) relaxations of an anion, with its vibrations, and its single points in four functionals and with spin–orbit coupling, in PySCF (19 atoms): 3,772 s on 16 vCPUs (AMD EPYC).", "ωB97X-D3(BJ) relaxations of a neutral species, with its vibrations, and its single points in four functionals and with spin–orbit coupling, in PySCF (3 atoms): 205 s on 4 vCPUs (Intel Xeon).", "ωB97X-D3(BJ) relaxations of a neutral species, with its vibrations, and its single points in four functionals and with spin–orbit coupling, and its ions at that structure, its Hartree–Fock orbitals and its dipole in small fields, in PySCF, 2 runs (16 to 17 atoms): 939 to 3,669 s each on 8 vCPUs (AMD EPYC).", "ωB97X-D3(BJ) relaxations of a cation, with its vibrations, and its single points in four functionals and with spin–orbit coupling, in PySCF, 2 runs (16 to 17 atoms): 622 to 2,298 s each on 8 vCPUs (AMD EPYC).", "ωB97X-D3(BJ) relaxations of an anion, with its vibrations, and its single points in four functionals and with spin–orbit coupling, in PySCF, 2 runs (16 to 17 atoms): 391 to 3,362 s each on 8 vCPUs (AMD EPYC, Intel Xeon).", "ωB97X-D3(BJ) relaxations of a neutral species, with its vibrations, and its single points in four functionals and with spin–orbit coupling, and its ions at that structure, its Hartree–Fock orbitals and its dipole in small fields, in PySCF (2 atoms): 32 s on 4 vCPUs (AMD EPYC).", "ωB97X-D3(BJ) relaxations of a cation, with its vibrations, and its single points in four functionals and with spin–orbit coupling, in PySCF (2 atoms): 20 s on 4 vCPUs (AMD EPYC).", "ωB97X-D3(BJ) relaxations of an anion, with its vibrations, and its single points in four functionals and with spin–orbit coupling, in PySCF (2 atoms): 55 s on 4 vCPUs (AMD EPYC)."]}